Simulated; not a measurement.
{"formula": "Sc2Si", "space_group": "P4/nmm", "property": "relaxed structure and formation energy", "method": {"name": "r²SCAN", "program": "dft", "known_error": "On alloys and other crystals with few anions or none in our tests, it missed measured formation enthalpies by 0.05 eV per atom and volumes by 1.5% on average. Its competing phases and elements may have used any of our builds. Put on one zero, their energies agreed within 0.13 meV per atom in nine of ten, but about one magnetic run in fifty ended in another state."}, "notes": ["A learned potential took the relaxation's first steps, and DFT finished it. No distortion of lower symmetry was looked for, except any that an order of spins or orbitals brings, so the crystal may be unstable against one.", "The hull is built from a list of measured and predicted phases of these elements, in the same method. Most of those were relaxed by a learned potential and then loosely by DFT, which in a few left the potential's cell as it was.", "In our tests the cohesive energies of 22 transition metals missed by 0.4 eV per atom on average, and a compound carries its elements' errors in proportion.", "The states at the Fermi level are averaged over about 0.1 eV.", "A label such as Sc1 counts that element's sites, in the structure's order.", "The formation energy is relative to hcp Sc (ferromagnetic in r²SCAN, unlike the real metal; the moments lower that metal by about 40 meV per Sc atom) and diamond Si.", "Our list of phases has no other structure of this formula, so none was compared."], "values": {"formation_energy_eV_per_atom": -0.653, "energy_above_hull_meV_per_atom": 67, "cohesive_energy_eV_per_atom": 4.89, "band_gap_eV": 0.0, "states_at_fermi_level_per_eV_per_atom": 0.65, "unenhanced_sommerfeld_coefficient_mJ_per_K2_per_mol_of_atoms": 1.54, "density_g_per_cm3": 3.22, "volume_Å3_per_atom": 20.29, "magnetic_order": "none", "dimensions_of_bonding": 3, "is_polar": false, "nearest_neighbours_Å": {"Sc–Si": 2.79}, "neighbours": {"Sc1": "4 Si at 2.85 Å and 8 Sc (4 at 2.87 and 4 at 3.31 Å) [distorted cuboctahedron]", "Sc2": "5 Si (1 at 2.79 and 4 at 2.93 Å) and 8 Sc (4 at 3.31 and 4 at 3.59 Å)", "Si": "9 Sc (1 at 2.79, 4 at 2.85 and 4 at 2.93 Å)"}, "lowest_mixture_of_other_formulas": [{"formula": "Sc5Si3", "space_group": "P6_3/mcm", "share_of_atoms": 0.889, "formation_energy_eV_per_atom": -0.81, "structure_is_from": "the Materials Project"}, {"formula": "Sc", "share_of_atoms": 0.111}], "energy_above_that_mixture_meV_per_atom": 67}, "structure": {"origin_choice": 2, "cell": {"a": 4.055, "c": 7.406}, "sites": [["Sc", "2a", 0.75, 0.25, 0], ["Sc", "2c", 0.25, 0.25, 0.3537], ["Si", "2c", 0.25, 0.25, 0.7301]], "relaxed_in": "r²SCAN", "before_relaxation": {"source": "a calculated one from the Alexandria database", "space_group": "P4/nmm", "origin_choice": 2, "cell": {"a": 4.045, "c": 7.418}, "sites": [["Sc", "2a", 0.75, 0.25, 0], ["Sc", "2c", 0.25, 0.25, 0.3546], ["Si", "2c", 0.25, 0.25, 0.7297]]}}, "notes_on_the_results": {"notes": ["No lower state came from starting with parallel or opposed spins."]}, "run_times": {"relaxation_and_ground_state": ["The learned potential PET-MAD, first guess at the structure, which DFT may not use (6 atoms): 12 s on 4 vCPUs (AMD EPYC).", "r²SCAN single point, 12 runs: from 6 s (6 atoms, 392 k-points, light settings) to 19 s (6 atoms, 384 k-points, spin-polarised, light settings) on 4 vCPUs (AMD EPYC), summing to 2.2 min.", "r²SCAN single point (12 atoms, 250 k-points, spin-polarised, light settings): 11 s on 16 vCPUs (AMD EPYC).", "r²SCAN relaxation (6 atoms, 294 k-points, 6 steps): 11 s on 4 vCPUs (AMD EPYC).", "r²SCAN single point with band energies (6 atoms, 384 k-points, bands at 186 k-points): 12 s on 4 vCPUs (AMD EPYC).", "Together these used 14 vCPU-minutes."]}}